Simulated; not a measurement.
{"formula": "NbPd14Ag", "space_group": "P4/mmm", "property": "optical response and colour of a metal", "method": {"name": "r²SCAN", "program": "dft", "known_error": "In our tests on 21 metals, its reflectance near 633 nm missed the measured one by 4 percentage points in the median, but by 19 to 28 in copper, TiN and AuAl₂, and in an earlier test by 38 in VN."}, "notes": ["The spectrum is that of independent particles, without local fields or spin–orbit coupling. The free electrons' damping isn't calculated, but taken as 0.1 eV. The transitions between bands are smeared by 0.1 eV, and their lifetimes, which would smooth peaks and dips, are left out.", "A reflectance is a flat surface's at normal incidence, and the colour is that of its mirror reflection in daylight. They and ε are means over polarisations. The film is free-standing and has that mean ε, and the sunlight is AM1.5G. The sphere is far smaller than the wavelength, and a value for a range is a mean over photon energy.", "The lowest plasmon is taken as the first energy at which ε₁ rises through zero with an ε₂ under 2, or under 5 if that zero is sharp. The strongest peak of energy loss can lie far higher. Over 8 eV ε₁ often grazes zero, so the plasmon can be many eV wide, and another zero could have counted. Its energy hasn't been tested against measurement."], "structure": {"cell": {"a": 5.607, "c": 7.713}, "sites": [["Nb", "1a", 0, 0, 0], ["Pd", "1b", 0, 0, 0.5], ["Pd", "1d", 0.5, 0.5, 0.5], ["Pd", "2e", 0, 0.5, 0.5], ["Pd", "2f", 0, 0.5, 0], ["Pd", "8r", 0.2454, 0.2454, 0.2467], ["Ag", "1c", 0.5, 0.5, 0]], "relaxed_in": "r²SCAN", "starting_structure": "a calculated one from the Alexandria database"}, "values": {"unscreened_plasma_energy_of_free_electrons_eV": 4.08, "least_unscreened_plasma_energy_over_polarisations_eV": 3.55, "polarisation_of_plasmon_and_onset": "across c", "lowest_plasmon_eV": 8.11, "interband_onset_eV": null, "reflectance_percent": {"450 nm": 63, "550 nm": 69, "633 nm": 69, "650 nm": 69}, "permittivity_at_633_nm": {"ε1": -13, "ε2": 25}, "interband_ε2": {"0.5 eV": 95, "0.75 eV": 84, "1 eV": 60, "1.25 eV": 49, "1.5 eV": 38, "2 eV": 25, "3 eV": 13, "5 eV": 5.7}, "plasmonic_quality_−ε1/ε2_at_633_nm": 0.53, "colour_CIELAB": {"L*": 86, "a*": -1, "b*": 5, "C*": 5}, "sunlight_absorbed_by_an_opaque_piece_percent": 29, "daylight_through_a_10_nm_film_percent": 18, "width_of_hyperbolic_range_eV": 0.0, "absorption_of_a_small_sphere_in_water_um2_per_um3": {"400 to 700 nm": 14, "700 to 1350 nm": 3.0}, "mean_interband_ε2_from_800_to_2500_nm": 63}, "ground_state": {"method": "r²SCAN", "program": "dft", "energy_above_hull_meV_per_atom": 27, "magnetic_order": "none"}, "notes_on_the_results": {"notes": ["The free electrons' plasma energy is 4.08 eV (4.3 across c and 3.6 along c). The plasmon is given for light polarised across c, where the crystal conducts best. With the transitions between bands, the lowest plasmon lies at 8.11 eV, where that polarisation's ε₁ rises through zero and ε₂, with the free electrons' part, is 1.6.", "For light polarised across c, the ε₂ of the transitions between bands is already over 1 at 0.3 eV, the lowest energy that is looked at, so no onset is given. A clear window, in which it stays under 1 just above the plasmon, is looked for only where the plasmon lies under 5 eV.", "The absorption of a small sphere of it in water has no strong, clear peak between 0.5 and 5 eV, but rises to 95 μm² per μm³ by 5 eV. The sphere's plasmon needs ε₁ near −3.5 and a small ε₂."]}, "run_times": {"this_property": ["r²SCAN single point with independent-particle optics (16 atoms, 256 k-points, 292 bands, k·p interpolation between the k-points): 4.2 min on 4 vCPUs (Intel Xeon)."]}}